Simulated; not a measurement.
{"formula": "Ni3Pd", "space_group": "Pm-3m", "property": "surface energy and work function", "of": {"face": "(1 1 0)", "termination": "half a plane of Ni, with NiPd at 1.28 Å beneath it as cut"}, "method": {"name": "r²SCAN on a slab", "program": "dft", "known_error": "In our r²SCAN tests on four faces of Fe and Ni, work functions were 0.25 to 1.0 eV too low, and Fe's mean surface energy matched measurement; other magnets' are untested."}, "notes": ["The slab was started in the crystal's magnetic order, and no other was tried at the face.", "The surface stress is rough: in our test on one face of a metal, it went from 0.8 to 1.9 N/m with the mesh and the thickness.", "The moments are sizes, for each element's outermost atoms, however deep those lie. Each is within a sphere whose radius is about 0.4 of its atom's shortest bond, so a change in that bond at the face changes the value by that alone.", "The cut leaves half of one plane on each side, and a face that ends in a whole plane can have very different values.", "The cut breaks 32.6 Ni–Ni (2.55 Å) and 32.6 Ni–Pd (2.55 Å) bonds per nm², for the two new faces together.", "The slab is bare and stoichiometric. A learned potential (PET-OMat) chose its cut and starting positions, from which r²SCAN relaxed it. A reconstruction may have been missed, and no other thickness was tried.", "The remaining notes are on the crystal's structure and ground state.", "r²SCAN can give a metal moments that are too large, or that the real one lacks, and can choose the wrong order."], "values": {"surface_energy_J_per_m2": 2.11, "work_function_eV": 4.54, "tensile_surface_stress_averaged_over_directions_N_per_m": 2.0, "outer_atoms_move_out_from_slab_middle_A": {"Ni": -0.21}, "moment_within_spheres_of_topmost_atoms_μB": {"Ni": 0.96, "Pd": 0.28}, "their_moment_within_spheres_in_the_crystal_μB": {"Ni": 0.88, "Pd": 0.31}}, "structure": {"cell": {"a": 3.608}, "sites": [["Ni", "3c", 0, 0.5, 0.5], ["Pd", "1a", 0, 0, 0]], "relaxed_in": "r²SCAN", "starting_structure": "a calculated one from the Alexandria database", "slab": {"atoms": 40, "thickness_A": 12.8, "surface_cell": {"a": 5.1, "b": 7.22, "gamma": 90.0}}}, "ground_state": {"method": "r²SCAN", "program": "dft", "energy_above_hull_meV_per_atom": 44, "magnetic_order": "ferromagnetic"}, "notes_on_the_results": {"notes": ["Another cut of this face gives 2.14 J/m², as the mean of its two sides."]}, "run_times": {"this_property": ["The learned potential PET-OMat, first guess at the structure, which DFT may not use (4 atoms): 13 s on 4 vCPUs (AMD EPYC).", "The learned potential PET-OMat, screening and relaxations of candidate slabs, 3 runs (at most 96 atoms): from 30 s (1 face) to 96 s (8 faces) on 16 vCPUs (AMD EPYC), summing to 2.7 min.", "r²SCAN relaxation in a fixed cell, 4 runs (spin-polarised, cell with vacuum): from 19 s (12 atoms, 100 k-points, 4 steps) to 2.3 min (40 atoms, 40 k-points, 6 steps) on 16 vCPUs (AMD EPYC), summing to 4.0 min.", "r²SCAN single point, 5 runs (spin-polarised): from 32 s (20 atoms, 121 k-points, cell with vacuum) to 3.0 min (40 atoms, 88 k-points, cell with vacuum) on 16 vCPUs (AMD EPYC), summing to 6.6 min.", "r²SCAN single point, 3 runs (4 atoms, spin-polarised): from 21 s (4,050 k-points) to 72 s (4,290 k-points) on 4 vCPUs (AMD EPYC), summing to 2.5 min.", "Together these used 3.7 vCPU-hours.", "These runs were for 4 cuts of its faces together."]}}